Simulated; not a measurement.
{"material": "Pm-3m BaMoO₃(110) on P2₁/m MoTe₂(001)", "family": "joints between two conductors", "design": {"substrate": "MoTe2 P2_1/m", "film": "BaMoO3", "fit": 1}, "method": "One abrupt interface between two stoichiometric slabs in vacuum, at 0 K, with the film strained to the substrate. Indices are on the axes of each space group's standard setting. Each crystal was relaxed beforehand in r²SCAN+rVV10 in VASP. The learned potential PET-MAD ranked its faces and endings, and with D3 chose the arrangement, and but for magnetic metals and some other magnets set the film's thinning and inner displacements and each slab's far face, which DFT holds as they are. r²SCAN+rVV10 in our DFT code (PAW, 480 eV, dipole correction) relaxed up to 6 Å on each side of the interface, and the same atoms of each slab alone, for up to three pairs of endings. The values are those of the pair with the highest work of separation less the cost of its two cuts, which is the potential's less what the bare slabs gain in DFT.", "check_against_measurements": {"summary": "The works were compared with published values for 30 pairs. The 6 pairs of solid elements, whose values rest on estimated surface energies, were 0.27 J/m² off (root mean square), but the 24 of a metal on a carbide, nitride or boride, mostly measured as liquid drops and then raised by 28% (the median by which the solid metals' calculated surface energies exceed their liquids' measured surface tensions), were 1.3 J/m² too high on average, and their differences hardly beat predicting none (1.15 against 1.26 J/m²). The work functions of 41 faces, nearly all of elements, were 0.31 eV off, and 0.11 eV too low on average. Works between other compounds, and the distance, are unchecked. About a fifth of the library was added after this comparison: most of its magnets, ordered alloys and semimetals, every crystal of over 24 atoms, and those with Pr, Nd or a noble gas.", "properties": {"work of separation": {"bar": "missed, with an error in a change of 1.18 J/m², against a bar of 0.45 and 1.44 for predicting no change", "least_change_taken_as_resolved": "1.45 J/m²"}, "contact potential": {"bar": "missed, with an error in a change of 0.41 eV, against a bar of 0.30 and 0.82 for predicting no change", "least_change_taken_as_resolved": "0.45 eV"}}}, "warnings": ["Nothing tests how far the two crystals would react in time, or whether this interface could be grown. Other faces, endings or oxygen contents can give very different values."], "caution": "Some of these results are doubtful; see the notes after them.", "substrate": {"formula": "MoTe2", "space_group": "P2_1/m", "lattice_lengths_A": [6.331, 3.497, 14.167], "face": "(001)", "cells_in_the_ending": 1, "outer_planes_before_relaxing": "Te, Te at 0.6 Å, Mo₂ at 2.1 Å", "on_the_relaxed_bare_face": "each element's outermost atom lies at a depth of 0.0 Å for Te and 1.9 Å for Mo", "bare_work_function_eV": 4.77}, "film": {"formula": "BaMoO3", "space_group": "Pm-3m", "lattice_lengths_A": [4.03, 4.03, 4.03], "face": "(110)", "cells_in_the_ending": 1, "outer_planes_before_relaxing": "O, BaMoO at 1.4 Å, O₂ at 2.8 Å (the cut goes through a plane of O₂, and leaves it partly filled, with O)", "on_the_relaxed_bare_face": "each element's outermost atom lies at a depth of 0.0 Å for O, 1.2 Å for Ba and 1.3 Å for Mo", "note": "The lattice lengths are the unstrained crystal's, and the bare levels the strained film's.", "bare_work_function_eV": 3.58}, "fit": "5 cells of BaMoO₃(110) on 5 of MoTe₂(001), with [1-1-2] along [120], in 110.7 Å² and 185 atoms; the film is strained by +1.4% and −4.9% in the plane and +1.6% along its normal", "values": {"work_of_separation_J_per_m2": 0.44, "shortest_distance_across_A": 2.86, "contact_potential_eV": -1.19}, "standard_errors": {"contact_potential_eV": 0.01, "shortest_distance_across_A": 0.04}, "definitions": {"work_of_separation_J_per_m2": "The energy to part the interface into two relaxed slabs, with the film still strained.", "shortest_distance_across_A": "The shortest distance between an atom of the substrate and one of the film.", "contact_potential_eV": "The film's work function less the substrate's, on the bare faces that join.", "standard_errors": "Rough allowances for tied endings, a field in a slab, charge in r²SCAN's bands or a semimetal's gap on the k-mesh. They aren't statistical, and leave out the method's own error."}, "search": ["the learned potential PET-MAD, with D3's dispersion, relaxed 32 placings of 2 pairs of endings, and has a work of separation of 0.46 J/m² for this one", "MoTe₂ ends, before relaxing and in one cell of its face, in Te, Te at 0.6 Å, Mo₂ at 2.1 Å", "BaMoO₃ ends, before relaxing and in one cell of its face, in O, BaMoO at 1.4 Å, O₂ at 2.8 Å (the cut goes through a plane of O₂, and leaves it partly filled, with O)"], "other_endings": ["in the same DFT with MoTe₂ ending in another arrangement of the same planes, which ranks 0.00 J/m² behind: contact potential −1.21 eV and work of separation 0.43 J/m², with a bare work function of 4.78 eV for MoTe₂ and O–Te nearest across (its joined cell's furthest atom, of Te, moved 0.79 Å)", "another pair of endings ties with the first, in this ranking or in the potential's alone, so its values could have come first"], "bonding": "shortest distance across 2.86 Å (O–Te, the film's atom first); contacts within 1.17 times their covalent radii and 0.7 Å of both atoms' shortest: Ba–Te 2.7 per nm² at 3.71–3.93 Å", "structure": {"cell_A": [[-6.995, 6.331, 0.0], [-10.492, -6.331, 0.0], [0.0, 0.0, 40.96]], "symbols": "Te Te Mo Mo Te Te Te Te Mo Mo Te Te Te Te Mo Mo Te Te Te Te Mo Mo Te Te Te Te Mo Mo Te Te Te Te Mo Mo Te Te Te Te Mo Mo Te Te Te Te Mo Mo Te Te Te Te Mo Mo Te Te Te Te Mo Mo Te Te O Ba Mo O O O Ba Mo O O O Ba Mo O O O Ba Mo O O O Ba Mo O O O Ba Mo O O O Ba Mo O O O Ba Mo O O O Ba Mo O O O Ba Mo O O O Ba Mo O O O Ba Mo O O O Ba Mo O O O Ba Mo O O O Ba Mo O O O Ba Mo O O O Ba Mo O O O Ba Mo O O O Ba Mo O O O Ba Mo O O O Ba Mo O O O Ba Mo O O O Ba Mo O O O Ba Mo O O O Ba Mo O O", "substrate_atoms": 60, "positions_from_the_learned_potential_A": [[-6.12, -1.29, 6.76], [-11.36, 1.9, 7.33], [-4.37, -1.95, 8.71], [-13.12, 0.33, 8.91], [-6.12, -3.53, 10.26], [-4.37, -0.33, 10.86], [-11.39, 2.31, 13.75], [-6.13, -0.85, 14.37], [-6.16, -3.35, 15.69], [-11.38, 0.67, 15.87], [-4.4, -1.79, 17.19], [-13.13, 1.31, 17.84], [-2.62, -1.29, 6.76], [-7.87, 1.9, 7.33], [-7.87, 4.38, 8.71], [-9.62, 0.33, 8.91], [-9.62, 2.8, 10.26], [-0.87, -0.33, 10.86], [-7.91, 2.29, 13.67], [-2.71, -0.88, 14.25], [-9.6, 3.0, 15.66], [-7.99, 0.65, 15.83], [-7.94, 4.5, 17.37], [-9.65, 1.41, 17.77], [-6.12, 5.04, 6.76], [-4.37, 1.9, 7.33], [-14.86, -1.95, 8.71], [-6.12, 0.33, 8.91], [-6.12, 2.8, 10.26], [-14.86, -0.33, 10.86], [-4.38, 2.38, 13.88], [-6.15, 5.44, 14.36], [-6.36, 2.97, 15.71], [-4.31, 0.71, 15.94], [-14.82, -1.92, 16.98], [-6.22, 1.27, 17.78], [-13.11, -1.29, 6.76], [-11.36, -4.43, 7.33], [-11.36, -1.95, 8.71], [-2.62, 0.33, 8.91], [-13.11, -3.53, 10.26], [-11.37, -0.33, 10.86], [-11.31, -4.1, 13.65], [-13.0, -0.93, 14.22], [-12.87, -3.37, 15.67], [-1.07, 0.6, 15.8], [-11.29, -1.84, 17.3], [-2.55, 1.41, 17.87], [-9.61, -1.29, 6.76], [-7.87, -4.43, 7.33], [-7.87, -1.95, 8.71], [-16.61, 0.33, 8.91], [-9.62, -3.53, 10.26], [-7.87, -0.33, 10.86], [-7.85, -4.02, 13.7], [-9.65, -0.93, 14.29], [-9.61, -3.42, 15.64], [-14.66, 0.6, 15.76], [-7.91, -1.84, 17.25], [-9.59, -5.24, 17.57], [-9.75, -0.12, 34.2], [-6.04, 2.7, 32.95], [-8.58, 0.13, 32.89], [-8.73, 2.06, 32.84], [-6.96, 0.49, 31.44], [-9.73, -0.15, 31.35], [-8.71, 2.06, 29.96], [-5.59, 0.79, 29.97], [-5.93, 2.69, 29.98], [-9.77, -0.15, 28.52], [-6.98, 0.47, 28.52], [-5.93, 2.69, 27.07], [-8.38, 0.16, 27.07], [-8.72, 2.06, 27.07], [-6.98, 0.47, 25.61], [-9.78, -0.16, 25.65], [-8.7, 2.07, 24.2], [-5.58, 0.79, 24.15], [-5.93, 2.7, 24.16], [-9.7, -0.13, 22.86], [-6.92, 0.5, 22.69], [-6.06, 2.76, 21.09], [-8.54, 0.12, 21.35], [-8.71, 2.04, 21.33], [-9.77, -0.25, 20.12], [-15.34, -1.39, 34.2], [-11.63, 1.44, 32.95], [-14.17, -1.13, 32.89], [-14.32, 0.79, 32.84], [-12.55, -0.78, 31.44], [-15.33, -1.41, 31.35], [-14.3, 0.8, 29.96], [-11.18, -0.47, 29.97], [-11.52, 1.43, 29.98], [-15.37, -1.42, 28.52], [-12.57, -0.79, 28.52], [-11.52, 1.43, 27.07], [-13.97, -1.11, 27.07], [-14.32, 0.79, 27.07], [-12.58, -0.79, 25.62], [-15.38, -1.42, 25.64], [-14.3, 0.79, 24.2], [-11.18, -0.48, 24.17], [-11.52, 1.43, 24.17], [-15.32, -1.4, 22.81], [-12.54, -0.78, 22.7], [-11.62, 1.41, 21.13], [-14.17, -1.12, 21.29], [-14.32, 0.8, 21.35], [-15.36, -1.35, 20.0], [-10.45, 3.68, 34.2], [-10.23, -6.16, 32.95], [-9.28, 3.93, 32.89], [-2.43, -0.47, 32.84], [-7.66, 4.29, 31.44], [-10.43, 3.65, 31.35], [-2.41, -0.47, 29.96], [-6.29, 4.59, 29.97], [-17.12, 0.16, 29.98], [-10.47, 3.65, 28.52], [-7.68, 4.27, 28.52], [-17.12, 0.16, 27.07], [-9.07, 3.96, 27.07], [-2.43, -0.47, 27.07], [-7.68, 4.27, 25.62], [-10.48, 3.64, 25.64], [-2.41, -0.47, 24.18], [-6.29, 4.59, 24.16], [-17.12, 0.16, 24.16], [-10.41, 3.66, 22.82], [-7.65, 4.3, 22.69], [-10.25, -6.13, 21.03], [-9.25, 3.93, 21.3], [-2.44, -0.47, 21.31], [-10.48, 3.61, 20.05], [-9.05, -3.92, 34.2], [-5.34, -1.09, 32.95], [-7.88, -3.67, 32.89], [-8.03, -1.74, 32.84], [-6.26, -3.31, 31.44], [-9.03, -3.94, 31.35], [-8.01, -1.74, 29.96], [-11.88, 3.32, 29.97], [-5.23, -1.1, 29.98], [-9.07, -3.95, 28.52], [-6.28, -3.32, 28.52], [-5.23, -1.11, 27.07], [-7.68, -3.64, 27.07], [-8.02, -1.74, 27.07], [-6.28, -3.32, 25.62], [-9.09, -3.96, 25.64], [-8.0, -1.74, 24.2], [-11.87, 3.33, 24.16], [-5.22, -1.1, 24.16], [-9.01, -3.93, 22.83], [-6.23, -3.33, 22.7], [-5.36, -1.13, 20.96], [-7.83, -3.66, 21.34], [-7.96, -1.73, 21.4], [-9.04, -3.81, 20.05], [-4.15, 1.15, 34.2], [-10.93, -2.36, 32.95], [-2.98, 1.4, 32.89], [-13.62, -3.01, 32.84], [-11.85, -4.58, 31.44], [-4.14, 1.12, 31.35], [-13.6, -3.0, 29.96], [-10.48, -4.27, 29.97], [-10.82, -2.37, 29.98], [-4.18, 1.11, 28.52], [-11.87, -4.59, 28.52], [-10.82, -2.37, 27.07], [-2.78, 1.43, 27.07], [-13.62, -3.0, 27.07], [-11.88, -4.59, 25.61], [-4.19, 1.11, 25.65], [-13.6, -3.0, 24.18], [-10.49, -4.28, 24.16], [-10.83, -2.37, 24.17], [-4.08, 1.15, 22.86], [-11.83, -4.58, 22.67], [-10.98, -2.38, 21.07], [-2.97, 1.4, 21.3], [-13.64, -3.01, 21.3], [-4.34, 1.09, 20.19]], "relaxed_positions_A": [[-6.12, -1.29, 6.76], [-11.36, 1.9, 7.33], [-4.37, -1.95, 8.71], [-13.12, 0.33, 8.91], [-6.12, -3.53, 10.26], [-4.37, -0.33, 10.86], [-11.39, 2.37, 13.83], [-6.12, -0.82, 14.44], [-6.13, -3.31, 15.79], [-11.38, 0.73, 15.98], [-4.39, -1.72, 17.32], [-13.14, 1.36, 17.93], [-2.62, -1.29, 6.76], [-7.87, 1.9, 7.33], [-7.87, 4.38, 8.71], [-9.62, 0.33, 8.91], [-9.62, 2.8, 10.26], [-0.87, -0.33, 10.86], [-7.9, 2.37, 13.8], [-2.65, -0.83, 14.38], [-9.64, 3.03, 15.75], [-7.94, 0.71, 15.94], [-7.89, 4.57, 17.35], [-9.63, 1.44, 17.88], [-6.12, 5.04, 6.76], [-4.37, 1.9, 7.33], [-14.86, -1.95, 8.71], [-6.12, 0.33, 8.91], [-6.12, 2.8, 10.26], [-14.86, -0.33, 10.86], [-4.36, 2.37, 13.86], [-6.12, 5.46, 14.38], [-6.18, 3.0, 15.77], [-4.34, 0.74, 15.99], [-14.85, -1.8, 17.24], [-6.18, 1.34, 17.88], [-13.11, -1.29, 6.76], [-11.36, -4.43, 7.33], [-11.36, -1.95, 8.71], [-2.62, 0.33, 8.91], [-13.11, -3.53, 10.26], [-11.37, -0.33, 10.86], [-11.33, -3.95, 13.79], [-13.09, -0.85, 14.39], [-13.02, -3.32, 15.76], [-0.9, 0.69, 15.9], [-11.36, -1.77, 17.38], [-2.55, 1.37, 17.91], [-9.61, -1.29, 6.76], [-7.87, -4.43, 7.33], [-7.87, -1.95, 8.71], [-16.61, 0.33, 8.91], [-9.62, -3.53, 10.26], [-7.87, -0.33, 10.86], [-7.87, -3.94, 13.84], [-9.65, -0.86, 14.41], [-9.63, -3.33, 15.79], [-14.84, 0.69, 15.94], [-7.89, -1.75, 17.36], [-9.64, -5.09, 17.82], [-9.71, -0.11, 34.39], [-6.0, 2.71, 33.14], [-8.54, 0.14, 33.08], [-8.69, 2.07, 33.03], [-6.92, 0.49, 31.63], [-9.7, -0.14, 31.54], [-8.67, 2.07, 30.15], [-5.55, 0.8, 30.16], [-5.89, 2.7, 30.17], [-9.73, -0.15, 28.71], [-6.94, 0.48, 28.71], [-5.89, 2.7, 27.26], [-8.34, 0.17, 27.26], [-8.68, 2.07, 27.26], [-6.96, 0.48, 25.8], [-9.76, -0.16, 25.85], [-8.7, 2.07, 24.39], [-5.58, 0.79, 24.35], [-5.93, 2.7, 24.35], [-9.69, -0.14, 23.07], [-6.92, 0.51, 22.89], [-6.03, 2.77, 21.29], [-8.5, 0.15, 21.55], [-8.67, 2.07, 21.52], [-9.74, -0.21, 20.32], [-15.31, -1.38, 34.39], [-11.59, 1.45, 33.14], [-14.13, -1.13, 33.08], [-14.28, 0.8, 33.03], [-12.51, -0.77, 31.63], [-15.29, -1.4, 31.54], [-14.26, 0.8, 30.15], [-11.14, -0.47, 30.16], [-11.48, 1.43, 30.17], [-15.33, -1.41, 28.71], [-12.53, -0.78, 28.71], [-11.48, 1.43, 27.26], [-13.93, -1.1, 27.26], [-14.28, 0.8, 27.26], [-12.56, -0.79, 25.81], [-15.36, -1.42, 25.85], [-14.3, 0.79, 24.39], [-11.18, -0.48, 24.37], [-11.52, 1.43, 24.36], [-15.3, -1.41, 23.06], [-12.53, -0.77, 22.89], [-11.59, 1.43, 21.34], [-14.12, -1.1, 21.51], [-14.28, 0.83, 21.53], [-15.4, -1.32, 20.29], [-10.41, 3.68, 34.39], [-10.2, -6.15, 33.14], [-9.24, 3.94, 33.08], [-2.39, -0.47, 33.03], [-7.62, 4.29, 31.63], [-10.39, 3.66, 31.54], [-2.37, -0.46, 30.15], [-6.25, 4.6, 30.16], [-17.08, 0.17, 30.17], [-10.43, 3.65, 28.71], [-7.64, 4.28, 28.71], [-17.08, 0.17, 27.26], [-9.04, 3.97, 27.26], [-2.39, -0.47, 27.26], [-7.66, 4.28, 25.8], [-10.45, 3.65, 25.85], [-2.41, -0.47, 24.38], [-6.29, 4.59, 24.36], [-17.13, 0.16, 24.35], [-10.4, 3.65, 23.05], [-7.64, 4.31, 22.89], [-10.22, -6.11, 21.29], [-9.22, 3.96, 21.5], [-2.4, -0.45, 21.49], [-10.47, 3.62, 20.28], [-9.01, -3.91, 34.39], [-5.3, -1.09, 33.14], [-7.84, -3.66, 33.08], [-7.99, -1.73, 33.03], [-6.22, -3.3, 31.63], [-9.0, -3.94, 31.54], [-7.97, -1.73, 30.15], [-11.84, 3.33, 30.16], [-5.19, -1.1, 30.17], [-9.03, -3.94, 28.71], [-6.24, -3.32, 28.71], [-5.19, -1.1, 27.26], [-7.64, -3.63, 27.26], [-7.98, -1.73, 27.26], [-6.26, -3.32, 25.81], [-9.06, -3.95, 25.85], [-8.0, -1.74, 24.39], [-11.87, 3.33, 24.36], [-5.22, -1.1, 24.35], [-9.0, -3.95, 23.06], [-6.22, -3.32, 22.91], [-5.32, -1.11, 21.16], [-7.79, -3.63, 21.54], [-7.92, -1.71, 21.59], [-9.05, -3.8, 20.3], [-4.11, 1.15, 34.39], [-10.89, -2.35, 33.14], [-2.94, 1.4, 33.08], [-13.58, -3.0, 33.03], [-11.81, -4.57, 31.63], [-4.1, 1.13, 31.54], [-13.56, -3.0, 30.15], [-10.44, -4.27, 30.16], [-10.78, -2.36, 30.17], [-4.14, 1.12, 28.71], [-11.84, -4.58, 28.71], [-10.78, -2.36, 27.26], [-2.74, 1.43, 27.26], [-13.58, -3.0, 27.26], [-11.86, -4.59, 25.8], [-4.16, 1.11, 25.85], [-13.6, -3.0, 24.38], [-10.49, -4.27, 24.35], [-10.83, -2.37, 24.36], [-4.08, 1.14, 23.08], [-11.83, -4.56, 22.87], [-10.94, -2.34, 21.24], [-2.93, 1.43, 21.5], [-13.61, -2.98, 21.48], [-4.33, 1.11, 20.4]], "largest_force_eV_per_A": 0.079}, "notes_on_the_results": {"warnings": ["MoTe₂ has few states at its Fermi level, which its faces, strain or doping can therefore move, and it's calculated without spin–orbit coupling."]}, "run_times": ["structure search with the learned potential PET-MAD and D3 (185 atoms): 552 s on 16 vCPUs (AMD EPYC).", "r²SCAN+rVV10 relaxation of a slab in our DFT code, 5 runs (60 to 185 atoms): 52 to 1,195 s each on 16 vCPUs (AMD EPYC).", "r²SCAN+rVV10 single point of a slab in our DFT code, 2 runs (185 atoms): 386 to 661 s each on 60 vCPUs (AMD EPYC, Intel Xeon).", "r²SCAN+rVV10 single point of a slab in our DFT code, 3 runs (60 to 125 atoms): 132 to 334 s each on 16 vCPUs (AMD EPYC)."]}